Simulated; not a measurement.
{"formula": "La2Rh4Sn3", "space_group": "Cmce", "property": "optical response and colour of a metal", "method": {"name": "r²SCAN", "program": "dft", "known_error": "In our tests on 21 metals, its reflectance near 633 nm missed the measured one by 4 percentage points in the median, but by 19 to 28 in copper, TiN and AuAl₂, and in an earlier test by 38 in VN."}, "notes": ["The spectrum is that of independent particles, without local fields or spin–orbit coupling. The free electrons' damping isn't calculated, but taken as 0.1 eV. The transitions between bands are smeared by 0.1 eV, and their lifetimes, which would smooth peaks and dips, are left out.", "A reflectance is a flat surface's at normal incidence, and the colour is that of its mirror reflection in daylight. They and ε are means over polarisations. The film is free-standing and has that mean ε, and the sunlight is AM1.5G. The sphere is far smaller than the wavelength, and a value for a range is a mean over photon energy.", "r²SCAN misplaces the f levels of La, so the transitions from or to them are unreliable.", "The lowest plasmon is taken as the first energy at which ε₁ rises through zero with an ε₂ under 2, or under 5 if that zero is sharp. The strongest peak of energy loss can lie far higher. Over 8 eV ε₁ often grazes zero, so the plasmon can be many eV wide, and another zero could have counted. Its energy hasn't been tested against measurement."], "structure": {"cell": {"a": 6.127, "b": 16.595, "c": 7.303}, "sites": [["La", "8f", 0, 0.1042, 0.4274], ["Rh", "8e", 0.25, 0.4255, 0.25], ["Rh", "8f", 0, 0.1719, 0.0229], ["Sn", "4a", 0, 0, 0], ["Sn", "8e", 0.25, 0.2643, 0.25]], "relaxed_in": "r²SCAN", "starting_structure": "a calculated one from the Open Quantum Materials Database"}, "values": {"unscreened_plasma_energy_of_free_electrons_eV": 2.5, "least_unscreened_plasma_energy_over_polarisations_eV": 2.22, "polarisation_of_plasmon_and_onset": "along b", "lowest_plasmon_eV": 12.94, "interband_onset_eV": null, "reflectance_percent": {"450 nm": 46, "550 nm": 51, "633 nm": 52, "650 nm": 52}, "permittivity_at_633_nm": {"ε1": 2.4, "ε2": 20}, "interband_ε2": {"0.5 eV": 61, "0.75 eV": 52, "1 eV": 36, "1.25 eV": 27, "1.5 eV": 20, "2 eV": 20, "3 eV": 12, "5 eV": 8.9}, "colour_CIELAB": {"L*": 76, "a*": 0, "b*": 4, "C*": 4}, "sunlight_absorbed_by_an_opaque_piece_percent": 45, "daylight_through_a_10_nm_film_percent": 25, "width_of_hyperbolic_range_eV": 0.0, "absorption_of_a_small_sphere_in_water_um2_per_um3": {"400 to 700 nm": 16, "700 to 1350 nm": 5.8}, "mean_interband_ε2_from_800_to_2500_nm": 39}, "ground_state": {"method": "r²SCAN", "program": "dft", "energy_above_hull_meV_per_atom": 1, "magnetic_order": "none"}, "notes_on_the_results": {"notes": ["The free electrons' plasma energy is 2.50 eV (2.2 along a, 2.8 along b and 2.5 along c). The plasmon is given for light polarised along b, where the crystal conducts best. That polarisation's ε₁ first rises through zero at 1.36 eV, but with an ε₂ of 21 that is too damped to count as a plasmon. The lowest zero that is sharp, or has little loss, is the plasmon at 12.94 eV.", "For light polarised along b, the ε₂ of the transitions between bands is already over 1 at 0.3 eV, the lowest energy that is looked at, so no onset is given. A clear window, in which it stays under 1 just above the plasmon, is looked for only where the plasmon lies under 5 eV.", "The absorption of a small sphere of it in water has no strong, clear peak between 0.5 and 5 eV, but rises to 56 μm² per μm³ by 5 eV. The sphere's plasmon needs ε₁ near −3.5 and a small ε₂.", "From 3.67 eV to 4.50 eV, ε₁ is negative for one polarisation and positive for another, and that is the widest of several such stretches. But to count as hyperbolic it has to be larger in size than ε₂ in both, and no such range is 0.05 eV wide. Within that stretch it comes nearest at 3.98 eV, where ε is 1.1 + 11i along a, 1.4 + 11i along b and −1.6 + 13i along c."]}, "run_times": {"this_property": ["r²SCAN single point with independent-particle optics (18 atoms, 160 k-points, 80-point k-mesh for the optics, 328 bands, k·p interpolation between the k-points): 80 s on 16 vCPUs (AMD EPYC)."]}}